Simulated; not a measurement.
{"formula": "MgMo2O7", "space_group": "P2_1/c", "property": "elastic stiffness", "method": {"name": "r²SCAN, from the stresses under strains of about 1% with the atoms relaxed, at 0 K", "program": "dft", "known_error": "In our tests of r²SCAN on semiconductors and insulators without moments, the bulk modulus was typically 6% from the measured one (167 crystals), and the shear modulus 4%, mostly too high (57)."}, "notes": ["The constants are the independent ones, in Voigt's notation, with x along a and y in the plane of a and b.", "The first three moduli are a polycrystal's, as Hill's means of Reuss's and Voigt's bounds, and they give the sound speeds and the Debye temperature. The hydrostatic bulk modulus is a single crystal's, in the limit of zero pressure. The minimum conductivity is Cahill's estimate of what vibrations alone would carry in the same solid fully disordered, at high temperature, and isn't the crystal's.", "An elastically stable crystal can still have unstable vibrations.", "The remaining notes are on the crystal's structure and ground state.", "In a wide-gap oxide of Ti, V, Nb, Ta, Mo or W, the gap in r²SCAN is typically 0 to 15% below the measured edge of absorption, by our tests."], "caution": "Some of these results are doubtful; see the notes after them.", "values": {"bulk_modulus_GPa": 32.4, "shear_modulus_GPa": 17.7, "young_modulus_GPa": 44.9, "poisson_ratio": 0.27, "elastically_stable": true, "elastic_constants_GPa": {"C11": 119, "C12": 45.9, "C13": 6.2, "C22": 88.8, "C23": 6.0, "C33": 33.1, "C44": 10.4, "C55": 16.1, "C66": 19.9, "C15": 8.0, "C25": -0.9, "C35": 1.1, "C46": -7.8}, "density_g_per_cm3": 3.44, "hydrostatic_bulk_modulus_GPa": 25.1, "bulk_modulus_bounds_GPa": [25.1, 39.7], "shear_modulus_bounds_GPa": [13.9, 21.5], "universal_anisotropy_index": 3.3, "bulk_over_shear_modulus": 1.83, "young_moduli_along_x_y_z_GPa": [91.1, 69.7, 32.5], "linear_compressibilities_along_x_y_z_per_TPa": [4.46, 7.01, 28.2], "longitudinal_sound_speed_km_per_s": 4.03, "transverse_sound_speed_km_per_s": 2.27, "mean_sound_speed_km_per_s": 2.52, "debye_temperature_K": 299, "minimum_lattice_thermal_conductivity_W_per_m_K": 0.76}, "structure": {"cell": {"a": 8.139, "b": 5.707, "c": 15.036, "beta": 114.98}, "sites": [["Mg", "4e", 0.0145, 0.1273, 0.4101], ["Mo", "4e", 0.2468, 0.6262, 0.3633], ["Mo", "4e", 0.2915, 0.134, 0.1276], ["O", "4e", 0.1103, 0.6134, 0.2388], ["O", "4e", 0.1391, 0.1342, 0.565], ["O", "4e", 0.1769, 0.6303, 0.5966], ["O", "4e", 0.1945, 0.1085, 0.9217], ["O", "4e", 0.1975, 0.619, 0.9089], ["O", "4e", 0.3533, 0.1753, 0.2495], ["O", "4e", 0.4928, 0.6274, 0.3908]], "relaxed_in": "r²SCAN", "starting_structure": "a measured one from the Crystallography Open Database"}, "ground_state": {"method": "r²SCAN", "program": "dft", "energy_above_hull_meV_per_atom": 6, "magnetic_order": "none"}, "notes_on_the_results": {"notes": ["The crystal is so anisotropic that its polycrystal's moduli are only a rough guide."]}, "run_times": {"this_property": ["r²SCAN relaxation in a fixed cell for the elastic constants, 9 runs (40 atoms, 36 k-points): from 78 s to 5.2 min (both of those: 9 steps) on 16 vCPUs (AMD EPYC), summing to 26 min."]}}